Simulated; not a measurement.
{"formula": "NiAuSn2", "space_group": "Pmmn", "property": "orbital make-up of the electronic states", "method": {"name": "r²SCAN, with Löwdin's projections of the states", "program": "our DFT code", "known_error": "In our tests on 61 crystals, our DFT code and VASP agreed within 0.05 eV on a centre and 1 point on a share nine times in ten, but another choice of orbitals often changes a share by 10 to 60% of itself, and typically moves a centre by 0.1 eV, or by 0.3 for an early metal's d and 0.7 for a metal's p."}, "notes": ["Our DFT code projects the states on free atoms' orbitals, made orthogonal by Löwdin's method, and our own script averages over energy, so counts and shares are approximate.", "A shell's centre is the mean energy of the middle 80% of its filled states, over all its element's atoms, and its marks are the means around their 10% and 90% points. Its count includes its share of the bonds, so a formally empty shell has one too.", "Energies are from the Fermi level, and states are counted down to −12 eV, or −17 for Sn 5s and Sn 5p. A shell may have gaps between its marks, so its centre is a mean and needn't be a level. Weight in a distant band can pull a mark far out, and the centre too.", "Densities of states are of both spins, and are converged to about 5%, except beside narrow peaks and in dips. Those at the Fermi level are averaged over about 0.1 eV, so beside a steep edge they take in its tail.", "The rest of the states lies in shells that aren't named, such as most elements' outer s, or in no orbital, as between the atoms. Most metals' empty p shells aren't projected on, so their neighbours' counts and shares take in part of that weight.", "These states are calculated without spin–orbit coupling, which would split Au 5d and Sn 5p."], "structure": {"origin_choice": 2, "cell": {"a": 3.981, "b": 4.488, "c": 8.971}, "sites": [["Ni", "2a", 0.25, 0.25, 0.1667], ["Au", "2b", 0.25, 0.75, 0.3355], ["Sn", "2b", 0.25, 0.75, 0.0227], ["Sn", "2b", 0.25, 0.75, 0.6403]], "relaxed_in": "r²SCAN", "starting_structure": "a calculated one from the Alexandria database"}, "values": {"filled_shells": {"Ni 3d": {"electrons_per_atom": 9.0, "centre_eV": -1.97, "lower_mark_eV": -3.5, "upper_mark_eV": -1.0}, "Au 5d": {"electrons_per_atom": 9.6, "centre_eV": -4.74, "lower_mark_eV": -5.8, "upper_mark_eV": -3.2}, "Sn 5s": {"electrons_per_atom": 1.6, "centre_eV": -7.39, "lower_mark_eV": -10.2, "upper_mark_eV": -2.2}, "Sn 5p": {"electrons_per_atom": 2.7, "centre_eV": -3.55, "lower_mark_eV": -7.6, "upper_mark_eV": -0.6}}, "states_at_the_fermi_level_per_eV_per_atom": 0.43, "mean_states_per_eV_per_atom_in_ranges_from_the_fermi_level": {"−1.5 to 0 eV": 0.59, "−0.3 to 0 eV": 0.47, "0 to 0.3 eV": 0.4, "0 to 1.5 eV": 0.35}, "shares_at_the_fermi_level_percent": {"Sn 5p": 49, "Ni 3d": 25, "Sn 5s": 9, "Au 5d": 6, "the rest": 11}, "states_at_the_fermi_level_per_eV_per_atom_of_its_element": {"Ni 3d": 0.43, "Au 5d": 0.095, "Sn 5s": 0.078, "Sn 5p": 0.42}}, "ground_state": {"method": "r²SCAN", "program": "our DFT code", "energy_above_hull_meV_per_atom": 76, "magnetic_order": "none"}, "notes_on_the_results": {"notes": ["Within 1.5 eV of the Fermi level the density of states, per eV and atom and averaged over about 0.1 eV, is highest (1.01) at the lower end of that range. Within 1.5 eV of the Fermi level it is lowest (0.33) at +1.10 eV.", "The remaining notes are on the crystal's structure and ground state.", "The crystal lies 76 meV per atom above another structure of this formula, one from the Materials Project in space group P-3m1."]}, "run_times": {"this_property": ["Our DFT code, r²SCAN single point with density of states (8 atoms, 288 k-points, 2,040-point k-mesh for the density of states): 14 s on 16 vCPUs (AMD EPYC)."]}}